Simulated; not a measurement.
{"formula": "HfPdAl2", "space_group": "P4/mmm", "property": "optical response and colour of a metal", "method": {"name": "r²SCAN", "program": "dft", "known_error": "In our tests on 21 metals, its reflectance near 633 nm missed the measured one by 4 percentage points in the median, but by 19 to 28 in copper, TiN and AuAl₂, and in an earlier test by 38 in VN."}, "notes": ["The spectrum is that of independent particles, without local fields or spin–orbit coupling. The free electrons' damping isn't calculated, but taken as 0.1 eV. The transitions between bands are smeared by 0.1 eV, and their lifetimes, which would smooth peaks and dips, are left out.", "A reflectance is a flat surface's at normal incidence, and the colour is that of its mirror reflection in daylight. They and ε are means over polarisations. The film is free-standing and has that mean ε, and the sunlight is AM1.5G. The sphere is far smaller than the wavelength, and a value for a range is a mean over photon energy.", "The lowest plasmon is taken as the first energy at which ε₁ rises through zero with an ε₂ under 2, or under 5 if that zero is sharp. The strongest peak of energy loss can lie far higher. Over 8 eV ε₁ often grazes zero, so the plasmon can be many eV wide, and another zero could have counted. Its energy hasn't been tested against measurement."], "values": {"unscreened_plasma_energy_of_free_electrons_eV": 4.91, "least_unscreened_plasma_energy_over_polarisations_eV": 4.78, "polarisation_of_plasmon_and_onset": "none, as they are those of the mean ε", "lowest_plasmon_eV": 17.62, "interband_onset_eV": null, "reflectance_percent": {"450 nm": 49, "550 nm": 52, "633 nm": 57, "650 nm": 58}, "permittivity_at_633_nm": {"ε1": -3.2, "ε2": 18}, "interband_ε2": {"0.5 eV": 35, "0.75 eV": 32, "1 eV": 31, "1.25 eV": 30, "1.5 eV": 26, "2 eV": 17, "3 eV": 12, "5 eV": 11}, "plasmonic_quality_−ε1/ε2_at_633_nm": 0.18, "colour_CIELAB": {"L*": 78, "a*": 1, "b*": 4, "C*": 4}, "sunlight_absorbed_by_an_opaque_piece_percent": 42, "daylight_through_a_10_nm_film_percent": 26, "width_of_hyperbolic_range_eV": 0.0, "absorption_of_a_small_sphere_in_water_um2_per_um3": {"400 to 700 nm": 17, "700 to 1350 nm": 5.0}, "mean_interband_ε2_from_800_to_2500_nm": 31}, "structure": {"cell": {"a": 3.027, "c": 7.112}, "sites": [["Hf", "1a", 0, 0, 0], ["Pd", "1b", 0, 0, 0.5], ["Al", "2h", 0.5, 0.5, 0.2845]], "relaxed_in": "r²SCAN", "starting_structure": "a calculated one from the Alexandria database"}, "ground_state": {"method": "r²SCAN", "program": "dft", "energy_above_hull_meV_per_atom": 53, "magnetic_order": "none"}, "notes_on_the_results": {"notes": ["The free electrons' plasma energy is 4.91 eV (4.8 across c and 5.2 along c). The mean ε₁ first rises through zero at 2.94 eV, but with an ε₂ of 12 that is too damped to count as a plasmon. The lowest zero that is sharp, or has little loss, is the plasmon at 17.62 eV.", "The mean ε₂ of the transitions between bands is already over 1 at 0.3 eV, the lowest energy that is looked at, so no onset is given. A clear window, in which it stays under 1 just above the plasmon, is looked for only where the plasmon lies under 5 eV.", "At 633 nm, depending on the polarisation, it reflects 54% across c and 63% along c, a contrast of 9 points.", "The absorption of a small sphere of it in water has no strong, clear peak between 0.5 and 5 eV, but rises to 49 μm² per μm³ by 5 eV. The sphere's plasmon needs ε₁ near −3.5 and a small ε₂.", "From 3.75 eV to 4.65 eV, ε₁ is negative for one polarisation and positive for another, and that is the widest of several such stretches. But to count as hyperbolic it has to be larger in size than ε₂ in both, and no such range is 0.05 eV wide. Within that stretch it comes nearest at 4.14 eV, where ε is −1.6 + 12i across c and 1.4 + 11i along c."]}, "run_times": {"this_property": ["r²SCAN single point with independent-particle optics (4 atoms, 864 k-points, 432-point k-mesh for the optics, 57 bands, k·p interpolation between the k-points): 43 s on 4 vCPUs (AMD EPYC)."]}}